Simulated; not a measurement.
{"formula": "Sc3PdGa5", "space_group": "P-62m", "property": "electric field gradients and quadrupole couplings", "method": {"name": "r²SCAN", "program": "our DFT code", "known_error": "In our tests on 74 crystals, 83 quadrupole couplings of various elements lay typically 10% from the measured ones, and within 25% four times in five, though small ones can be far off."}, "notes": ["The gradients are for atoms at rest. Vzz is the tensor's principal value of largest size. A coupling is the size of eQVzz/h, for the isotope's tabulated quadrupole moment Q (Stone, IAEA, INDC(NDS)-0833, 2021). A site's number counts its element's sites in the structure's order.", "The gradient at Pd is what is left of large parts that cancel. In our repeats of gradients over 0.3 × 10²¹ V/m² that passed our other checks, our DFT code's and VASP's sizes differed by over a quarter at 3 of 36 sites of Pd and 12 of 55 of Pt."], "caution": "Some of these results are doubtful; see the notes after them.", "values": {"sites": {"Sc": {"Vzz_1e21_V_per_m2": -2.01, "asymmetry": 0.34, "isotope": "45Sc", "quadrupole_coupling_size_MHz": 10.7, "highest_NQR_line_MHz": 2.27}, "Pd": {"Vzz_1e21_V_per_m2": -0.12, "asymmetry": 0.0, "isotope": "105Pd", "quadrupole_coupling_size_MHz": 1.89, "highest_NQR_line_MHz": 0.566}, "Ga1": {"Vzz_1e21_V_per_m2": -6.63, "asymmetry": 0.0, "Vzz_axis": "along c", "isotope": "69Ga", "quadrupole_coupling_size_MHz": 27.4, "highest_NQR_line_MHz": 13.7}, "Ga2": {"Vzz_1e21_V_per_m2": -5.36, "asymmetry": 0.0, "Vzz_axis": "along c", "isotope": "69Ga", "quadrupole_coupling_size_MHz": 22.1, "highest_NQR_line_MHz": 11.1}}}, "structure": {"cell": {"a": 6.622, "c": 4.113}, "sites": [["Sc", "3f", 0.4237, 0, 0], ["Pd", "1a", 0, 0, 0], ["Ga", "2d", "1/3", "2/3", 0.5], ["Ga", "3g", 0.7544, 0, 0.5]], "relaxed_in": "r²SCAN", "starting_structure": "a guess, made by putting other elements into another crystal's structure, and relaxing or resizing it with learned potentials"}, "ground_state": {"method": "r²SCAN", "program": "our DFT code", "energy_above_hull_meV_per_atom": 0, "magnetic_order": "none"}, "notes_on_the_results": {"notes": ["By Löwdin's projections, Ga1's p orbital along the axis of Vzz holds 1.04 electrons, and the two across it 0.79 each on average; Ga2's p orbital along the axis of Vzz holds 0.98 electrons, and the two across it 0.74 each on average. These counts move charge from anions to cations, so they compare only between sites with like neighbours, and to about 0.03 electron. In our tests such counts followed large changes of a gradient, but not always those of about 10%.", "At Sc and Pd, a coarser mesh of k-points may change the gradient by up to a quarter, or by 0.04 × 10²¹ V/m² where it is small."]}, "run_times": {"this_property": ["Our DFT code, r²SCAN single point with electric field gradients (9 atoms, 2,940 k-points): 21 s on 16 vCPUs (AMD EPYC).", "Our DFT code, r²SCAN single point with electric field gradients (9 atoms, 1,600 k-points): 41 s on 4 vCPUs (AMD EPYC).", "Our DFT code, r²SCAN single point (9 atoms, 768 k-points): 34 s on 4 vCPUs (AMD EPYC).", "Together these used 11 vCPU-minutes."]}}